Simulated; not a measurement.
{"material": "amorphous Zn₅₅Si₁₉In₁₇W₉ oxide", "family": "amorphous oxide semiconductors", "design": {"base": "Zn", "second": "In", "second_percent": 17, "third": "W", "third_percent": 9, "fourth": "Si", "fourth_percent": 19}, "nominal_atomic_percent": {"In": 6.92, "O": 59.27, "Si": 7.74, "W": 3.67, "Zn": 22.4}, "method": "One cell of this glass, which learned potentials quenched from the melt and DFT then relaxed. One cell's values scatter about the glass's. Springs kept the hot anions from pairing. So fast a quench leaves more disorder than a real glass has, and the composition may really crystallise or unmix. VASP then calculated the cells in r²SCAN+rVV10 at one k-point, without spin. A cell counts as relaxed if no force is over 0.15 eV/Å. A learned potential proposes how the ions follow a strain or a field, and directions in which it slides are pinned. That can leave one cell's modulus a fifth too high. The moduli are Voigt's averages, an upper bound. Neighbours are counted within 1.32 times the cation's usual distance to its three nearest anions, and their means are over the cations. The mean bond length averages each kind of bond's median. The formation energy is from the elements' crystals and molecules, whose runs had their own cutoff and k-meshes, with no correction. The electrons' responses are plain r²SCAN's. The spectrum is of independent electrons on a finer mesh, with the empty bands raised by HSE06's shift. Tauc's line is fitted where α is 30,000 to 200,000 per cm, and no gap is given where it ends well below the cells' lowest transitions. The index is at 633 nm, from ε∞ in a finite field, with that spectrum's dispersion.", "check_against_measurements": {"summary": "Against measurements on dense films and bulk glasses of oxides and oxynitrides, this method's mean error, and its root-mean-square error in a change, were: density 1% low and 5% (45 cases); Young's modulus 18% low and 21% (29 cases); index 1% high and 3% (34 cases); dielectric constant κ 3% low and 37% (76 cases); Tauc gap 13% low and 23% (31 cases, and 1 with no value). Over amorphous materials of all sorts, they were 1% high and 2% for 50 bond lengths, and 1% high and 13% for 53 coordination numbers. No formation energy or thermal conductivity was compared.", "properties": {"density": {"bar": "met", "least_change_taken_as_resolved": "12%"}, "Young's modulus": {"bar": "missed, with an error in a change of 21% (23% among films), against a bar of 11% and 64% for predicting no change", "least_change_taken_as_resolved": "26%"}, "refractive index": {"bar": "missed, with an error in a change of 4.1% among films, against a bar of 3.5% and 19% for predicting no change", "least_change_taken_as_resolved": "7%"}, "dielectric constant κ": {"bar": "missed, with an error in a change of 37% (45% among films), against a bar of 15% and 90% for predicting no change", "least_change_taken_as_resolved": "57%"}, "mean bond length": {"bar": "missed, with an error in a change of 2.7% among films, against a bar of 2% and 22% for predicting no change", "least_change_taken_as_resolved": "4%"}, "mean coordination number": {"bar": "missed, with an error in a change of 13% (15% among films), against a bar of 10% and 69% for predicting no change", "least_change_taken_as_resolved": "17%"}}}, "atoms_in_the_cell": {"In": 8, "O": 61, "Si": 7, "W": 4, "Zn": 23}, "density_g_per_cm3": 5.524, "youngs_modulus_gpa": 91.647, "mean_coordination": 4.571, "mean_bond_length_angstrom": 1.962, "formation_energy_ev_per_atom": -2.015, "bulk_modulus_gpa": 82.049, "shear_modulus_gpa": 34.877, "failures": [], "structure_from_the_learned_potential": {"cubic_cell_side_angstrom": 10.942, "positions_angstrom": {"In": [[7.695, 1.177, 4.663], [2.17, 10.582, 9.217], [0.586, 4.814, 6.744], [2.559, 2.526, 8.035], [4.427, 8.093, 8.867], [7.674, 6.914, 8.136], [2.077, 10.578, 2.852], [5.356, 2.968, 6.403]], "O": [[9.626, 4.775, 10.174], [9.249, 2.267, 3.482], [5.305, 8.269, 6.834], [10.679, 2.105, 10.526], [8.691, 0.01, 9.459], [7.147, 0.378, 2.844], [10.818, 10.501, 2.104], [9.681, 4.668, 2.146], [2.073, 3.437, 6.253], [6.546, 10.191, 5.205], [10.845, 9.103, 7.471], [5.589, 4.718, 10.144], [0.655, 3.497, 3.384], [5.549, 9.952, 0.402], [10.754, 7.948, 1.437], [9.074, 7.713, 9.645], [0.841, 6.0, 5.094], [8.251, 8.912, 1.705], [6.021, 1.388, 9.381], [4.398, 1.259, 7.211], [7.944, 8.58, 6.792], [8.954, 5.695, 7.075], [5.661, 8.132, 2.522], [4.211, 7.416, 0.383], [4.853, 4.563, 5.218], [6.0, 5.594, 7.577], [2.813, 1.598, 9.965], [2.563, 3.782, 0.536], [7.316, 2.673, 0.728], [1.102, 3.98, 8.928], [3.719, 6.991, 4.502], [4.227, 10.234, 8.962], [1.366, 0.855, 7.779], [0.512, 9.949, 10.283], [9.287, 0.557, 6.234], [0.647, 6.573, 7.914], [8.523, 2.664, 8.976], [7.33, 2.376, 6.405], [9.546, 7.409, 3.74], [10.295, 3.208, 7.357], [2.665, 9.465, 0.934], [1.948, 8.09, 6.094], [6.469, 10.545, 7.681], [1.937, 1.301, 1.479], [6.974, 6.611, 4.76], [4.113, 10.134, 2.904], [3.671, 6.064, 8.91], [5.275, 4.967, 2.544], [7.297, 6.147, 1.115], [1.032, 6.387, 10.84], [3.376, 3.308, 3.414], [9.49, 4.435, 4.842], [2.254, 8.507, 8.674], [5.875, 2.633, 3.912], [1.316, 8.725, 3.609], [1.785, 6.215, 2.686], [4.36, 3.662, 8.146], [4.526, 2.06, 0.989], [1.189, 0.788, 4.509], [9.538, 9.975, 4.187], [6.351, 7.664, 9.551]], "Si": [[4.943, 5.074, 8.689], [5.228, 0.432, 8.367], [1.183, 8.061, 7.492], [2.967, 2.175, 0.556], [10.003, 3.735, 3.471], [4.857, 3.917, 3.701], [6.506, 9.332, 6.563]], "W": [[9.732, 8.827, 2.667], [10.19, 3.293, 9.308], [1.976, 7.18, 4.328], [4.482, 8.992, 1.353]], "Zn": [[5.332, 5.853, 0.748], [8.572, 3.85, 6.555], [5.637, 2.857, 10.522], [8.157, 4.412, 0.91], [6.717, 6.452, 2.95], [0.076, 6.004, 1.635], [9.835, 9.486, 9.244], [8.793, 6.277, 5.159], [7.622, 7.837, 0.108], [10.397, 0.768, 3.569], [0.295, 0.536, 0.508], [6.079, 1.74, 2.116], [8.217, 0.958, 7.829], [6.125, 9.814, 3.403], [7.857, 1.228, 10.556], [2.145, 4.349, 2.351], [1.324, 8.299, 0.198], [0.262, 0.777, 6.311], [10.52, 6.491, 9.566], [9.502, 9.5, 6.068], [5.312, 6.49, 5.696], [1.961, 2.596, 4.562], [2.274, 5.175, 10.06]]}}, "structure_relaxed_by_dft": {"cubic_cell_side_angstrom": 10.919, "positions_angstrom": {"In": [[7.591, 1.237, 4.692], [2.081, 10.489, 9.216], [0.393, 4.696, 6.527], [2.424, 2.428, 8.024], [4.322, 8.105, 8.757], [7.653, 7.002, 8.19], [2.032, 10.604, 2.852], [5.191, 2.813, 6.336]], "O": [[9.797, 4.881, 10.223], [9.217, 2.377, 3.643], [5.239, 8.253, 6.718], [10.535, 2.108, 10.626], [8.623, 0.082, 9.362], [7.332, 0.379, 2.829], [10.785, 10.427, 2.161], [9.485, 4.699, 2.243], [1.58, 2.959, 6.171], [6.594, 10.126, 5.092], [10.716, 8.997, 7.485], [5.462, 4.724, 10.031], [0.679, 3.519, 3.196], [5.61, 10.33, 0.588], [10.479, 7.775, 1.368], [9.111, 7.711, 9.654], [1.714, 5.577, 5.177], [8.408, 8.582, 2.354], [5.914, 1.48, 9.303], [4.19, 1.193, 7.232], [7.883, 8.622, 6.83], [8.846, 5.718, 7.126], [5.669, 8.176, 2.399], [4.22, 7.723, 0.202], [4.985, 4.551, 5.164], [5.999, 5.547, 7.512], [2.769, 1.544, 9.944], [2.54, 3.776, 0.452], [7.159, 2.519, 0.818], [1.07, 3.919, 8.894], [3.81, 7.103, 4.254], [4.174, 10.206, 9.042], [1.131, 0.793, 7.889], [0.455, 9.853, 10.325], [9.224, 0.71, 6.198], [0.639, 6.489, 7.668], [8.393, 2.861, 9.085], [7.207, 2.423, 6.497], [10.156, 7.292, 4.225], [10.116, 3.208, 7.441], [2.642, 9.536, 0.908], [1.693, 8.115, 5.809], [6.324, 10.571, 7.581], [1.849, 1.347, 1.482], [7.027, 6.788, 4.625], [4.061, 10.229, 2.877], [3.615, 6.076, 8.773], [5.877, 4.548, 2.603], [7.345, 6.158, 1.054], [1.079, 6.416, 10.743], [3.45, 3.451, 3.352], [9.813, 4.574, 4.932], [2.221, 8.508, 8.395], [5.649, 2.29, 4.161], [1.252, 8.636, 3.354], [1.654, 6.209, 2.591], [4.153, 3.696, 7.95], [4.436, 2.045, 1.038], [1.142, 0.817, 4.422], [9.595, 9.921, 4.309], [6.236, 7.665, 9.453]], "Si": [[4.854, 5.037, 8.545], [5.118, 0.437, 8.375], [1.096, 8.027, 7.305], [2.898, 2.16, 0.535], [10.039, 3.798, 3.507], [5.011, 3.762, 3.715], [6.441, 9.338, 6.487]], "W": [[10.139, 8.664, 3.055], [10.161, 3.335, 9.393], [2.064, 7.05, 4.241], [4.523, 9.203, 1.368]], "Zn": [[5.754, 6.488, 0.022], [8.251, 3.916, 7.054], [5.571, 2.908, 10.586], [7.698, 4.245, 1.424], [6.532, 6.432, 2.849], [10.88, 5.821, 1.401], [9.787, 9.538, 9.225], [8.728, 6.233, 5.178], [8.528, 7.614, 0.578], [10.279, 0.8, 3.55], [0.238, 0.499, 0.533], [5.904, 1.251, 1.99], [8.124, 1.094, 7.805], [6.898, 9.469, 3.29], [7.796, 1.259, 10.507], [2.203, 4.406, 2.238], [1.298, 8.262, 0.397], [0.216, 1.29, 6.294], [10.606, 6.525, 9.367], [9.439, 9.669, 6.223], [5.419, 6.454, 5.666], [2.012, 2.587, 4.341], [2.284, 5.167, 9.948]]}}, "run_times": ["melt and quench on the learned potential PET-MAD-S 1.6 (with VASP's single points, to correct its pressure), 6 runs (96 to 103 atoms): 2,642 to 4,518 s each on 16 vCPUs (AMD EPYC).", "r²SCAN+rVV10 relaxation in VASP, 6 runs (96 to 103 atoms): 644 to 7,963 s each on 16 vCPUs (AMD EPYC).", "r²SCAN response to a field in VASP, 4 runs (96 to 102 atoms): 2,625 to 3,818 s each on 16 vCPUs (AMD EPYC).", "r²SCAN+rVV10 force constants in VASP, 4 runs (96 to 102 atoms): 1,690 to 2,676 s each on 16 vCPUs (AMD EPYC, Intel Xeon).", "r²SCAN+rVV10 elastic constants in VASP, 6 runs (96 to 103 atoms): 1,877 to 6,320 s each on 16 vCPUs (AMD EPYC).", "HSE06 levels in VASP, 4 runs (96 to 102 atoms): 212 to 357 s each on 16 vCPUs (AMD EPYC, Intel Xeon).", "r²SCAN optical spectrum in VASP, 4 runs (96 to 102 atoms): 1,040 to 2,026 s each on 16 vCPUs (AMD EPYC, Intel Xeon)."]}